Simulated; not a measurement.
{"film": "amorphous Ga–Zn oxide (Ga:Zn = 5:1)", "defect": "an oxygen vacancy", "method": "Plane-wave PAW DFT in VASP 6.6.1, with the potentials In_d, Ga_d_GW, Zn, O and H, at 450 eV, in a periodic amorphous cell of about 72 metal atoms, made self-consistent at the one k-point (¼, ¼, ¼). Each run begins with a rough one in PBEsol, which in a charged cell gives a BRMIX warning, as it starts from neutral atoms. Every run is a single point at a structure that r²SCAN relaxed in our DFT code, in a cell that a learned potential had quenched. A defect's structure is a minimum from a search about one site. It needn't be the lowest there, nor its charge the stable one. The cell has one defect for about 100 O, and a uniform background cancels any charge. Its O are matched to the perfect film's by the least movement, which also names any vacant site, and a distance from the defect is from the nearest of that site and its H. r²SCAN and LAK are meta-GGAs, and HSE06 is a screened hybrid. A quadrupole coupling, as NMR sees it, is C_Q = eQV_zz/h, where V_zz is the largest principal value in size of the electric field gradient at the nucleus, with the atoms at rest and no spin. η is that tensor's asymmetry, from 0 to 1, and near 1 the sign of C_Q means little. Q is 2.85783 for ²H, −25.58 for ¹⁷O, 772 for ¹¹⁵In, 107 for ⁷¹Ga and 122 for ⁶⁷Zn, in mb (Pyykkö, Mol. Phys. 116, 1328, 2018), the last good to 8%. The cores are frozen, so their polarisation is left out. The atoms described are any H, any hydroxyl's O, the nearest metal to any H on metal and, where electrons are trapped, the nearby metal or pair of metals whose spheres gain most s electrons in r²SCAN. Beside an H, those must also match the metals that hold the electrons in our DFT code. If that leaves no O or no metal, the most changed one is added, which is that within 4 Å whose 1s level the defect moves most, up or down. In, Ga and Zn count as bonded to O within 2.65, 2.35 and 2.5 Å, and to H within 2.45, 2.2 and 2.25, and H to O within 1.3.", "film's_making": "The film is modelled by 8 cubic, periodic and stoichiometric cells of 174 atoms, with no surface and no hydrogen of their own. A learned potential cooled each from a melt, at 10 K/ps from 1,900 to 700 K, at no pressure. r²SCAN relaxed the cells to zero pressure, though a cube keeps a shear stress of about 1 GPa, and aged them: it put a vacancy (neutral, and +2) or a proton at each O, or a hydride beside each metal atom, relaxed, undid that and relaxed again, and kept any form that was over 0.04 eV lower with no O–O or metal–metal bond. A wider search can still find lower ones. A sputtered or ALD film isn't made so, and its structure may differ.", "known_errors": "Against PySCF's r²SCAN with all electrons in 11 small molecules, the gradients at In, Ga and Zn were on average 10 to 12% too small with the usual potentials, and 2 to 4% with semicore ones, which free the next s and p shells. With either they were about 4% too small at O, and 3% too large at H. In four cells of amorphous InGaZnO₄, semicore potentials raised In's by 10%, Ga's by 9% and Zn's by 4%. No value here is corrected for that. In five defects' cells with the usual potentials, a cutoff of 600 eV or four k-points moved an element's in r²SCAN by under 1% on average. No larger cell was tried, and no second code has repeated a film.", "lab_check": "Against seven measured couplings of Zn, Ga and O in crystalline oxides and hydroxides, r²SCAN's median miss was 20%, which misses our bar of 15%, LAK's 20% and HSE06's 18%. r²SCAN's were 20 to 26% too small at three Ga, 43% at the one Zn, and up to 17% too large at three O. With semicore potentials, which we tried afterwards, its median miss was 18%. We found none at In or H, or in a film.", "series": "Quadrupole couplings: oxygen vacancies in amorphous Ga–Zn oxide (Ga:Zn = 5:1)", "cell": {"name": "cell 3, site 147", "atoms_with_no_defect": "Ga60 Zn12 O102", "side_Å": 12.83, "film's_density_g/cm³": 5.2}, "charge": "+2", "metals_about_the_vacant_site_in_the_perfect_film": "Ga2Zn2", "atoms_within_4_Å_of_the_defect_or_described_below,_by_their_numbers_in_this_cell,_xyz_in_Å": "the vacant site: 0.00 0.00 0.00; O 134: 0.71 0.83 -1.82; Ga 17: 1.42 1.69 -0.21; Ga 19: 1.00 -1.03 -1.95; Zn 64: 1.21 -1.80 1.26; O 172: 0.03 -0.54 2.48; O 144: -1.40 -2.23 0.20; O 124: 1.43 -2.20 -0.56; Zn 61: -2.67 -0.70 0.30; O 108: 2.85 0.58 -0.25; O 142: -2.81 1.07 -0.74; O 86: 1.57 2.04 1.82; O 79: -0.47 -1.69 -2.71; Ga 54: 1.40 0.63 3.06; Ga 7: -1.57 0.37 3.12; O 111: 2.66 -0.56 2.26; O 72: 1.15 3.31 -0.83; Ga 4: -1.69 -2.71 -1.69; O 169: -2.98 -0.02 2.11; O 133: -3.05 -1.36 -1.98; Ga 15: -2.98 0.42 -2.47; O 99: 2.68 -1.01 -2.72; O 146: -1.01 2.12 3.20", "about_this_form": ["A wider search in r²SCAN has since found a lower form at this site and charge."], "nuclei": [{"nucleus": "¹⁷O of atom 86", "is": "the most changed O within 4 Å", "neighbours_(and_how_many_O_each_metal_has)": "Ga at 1.89 Å (4 O), Ga at 1.93 Å (4 O), Ga at 2.07 Å (4 O)", "from_the_defect_Å": 3.15, "in_the_perfect_film": "Ga at 1.83 Å (4 O), Ga at 1.84 Å (4 O)", "moved_from_there_Å": 0.21, "in_the_perfect_film_in_r²SCAN": {"C_Q_MHz": 4.34, "η": 0.73}, "C_Q_MHz": {"r²SCAN": 6.08, "LAK": 5.78, "HSE06": 6.21}, "η": {"r²SCAN": 0.45, "LAK": 0.48, "HSE06": 0.43}}, {"nucleus": "⁷¹Ga of atom 17", "is": "the most changed metal within 4 Å", "neighbours": "O at 1.75, 1.81, 1.96 and 2.07 Å; nearest metal Ga at 3.02 Å", "from_the_defect_Å": 2.22, "in_the_perfect_film": "O at 1.77, 1.82, 1.88 and 1.93 Å; nearest metal Ga at 2.81 Å", "moved_from_there_Å": 0.54, "in_the_perfect_film_in_r²SCAN": {"C_Q_MHz": -32.8, "η": 0.59}, "C_Q_MHz": {"r²SCAN": -43.1, "LAK": -43.2, "HSE06": -45.0}, "η": {"r²SCAN": 0.78, "LAK": 0.77, "HSE06": 0.78}}], "other_atoms_within_4_Å": {"columns": "the atom (and its neighbours), its distance from the defect in Å, C_Q in MHz in the perfect film in r²SCAN, the same here in r²SCAN, LAK and HSE06, and η here in r²SCAN", "rows": ["O 134 (Ga3) 2.12 4.47 5.92 5.64 6.00 0.51", "Ga 19 (4 O, was 5 O) 2.42 27.5 24.5 24.3 25.1 0.76", "Zn 64 (4 O, was 6 O) 2.51 -22.3 -29.2 -29.4 -30.5 0.30", "O 172 (Ga3Zn) 2.54 -2.42 1.83 1.63 1.95 0.77", "O 144 (Ga2Zn, was Ga2Zn2) 2.64 3.70 4.00 3.85 4.10 0.97", "O 124 (Ga2Zn) 2.68 5.46 6.46 6.13 6.59 0.24", "Zn 61 (5 O) 2.77 -11.1 -9.9 -10.0 -10.2 0.78", "O 108 (Ga3) 2.92 5.59 5.08 4.79 5.25 0.30", "O 142 (Ga2Zn) 3.10 4.68 5.17 4.85 5.30 0.57", "O 79 (Ga2Zn) 3.22 5.32 4.79 4.44 4.96 0.50", "Ga 54 (4 O) 3.43 23.0 -18.4 -18.7 -19.5 0.84", "Ga 7 (4 O) 3.51 26.3 26.0 26.0 27.0 0.22", "O 111 (Ga3Zn) 3.53 3.20 2.34 2.26 2.42 0.22", "O 72 (Ga2) 3.60 5.39 5.27 4.95 5.44 0.45", "Ga 4 (5 O) 3.61 20.4 18.5 18.6 18.8 0.68", "O 169 (Ga2Zn) 3.65 5.67 5.39 5.00 5.59 0.73", "O 133 (Ga3Zn) 3.88 3.42 4.23 4.01 4.37 0.53", "Ga 15 (4 O) 3.89 24.7 23.4 23.2 24.0 0.34", "O 99 (Ga2Zn) 3.95 4.95 5.23 4.91 5.41 0.29", "O 146 (Ga2Zn) 3.97 5.09 5.16 4.85 5.31 0.72"]}, "run_times": ["r²SCAN ground state, with core levels and field gradients, in VASP, 2 runs (173 to 174 atoms): 633 to 900 s each on 16 vCPUs (AMD EPYC, Intel Xeon).", "LAK ground state, with core levels and field gradients, in VASP (173 atoms): 661 s on 16 vCPUs (AMD EPYC).", "HSE06 ground state, with core levels and field gradients, in VASP (173 atoms): 2,472 s on 16 vCPUs (Intel Xeon)."]}